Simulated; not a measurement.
{"formula": "RbCu2I3", "space_group": "Cmcm", "property": "lattice thermal conductivity", "of": {"temperature_K": 300}, "method": {"name": "harmonic phonons by finite displacements in r²SCAN+rVV10", "program": "Our DFT code for the forces and phonopy 4.13 for the interpolation, with our own scripts for the force constants and sums", "known_error": "In our tests of r²SCAN, 11 of 136 crystals with a measured structure had an imaginary mode, and in 7 crystals whose lowest mode was at 20i to 73i cm⁻¹, VASP's lay within 9 cm⁻¹ of it."}, "notes": ["Wavevectors q are in the reciprocal axes of the conventional cell. After ≡ comes the shortest equivalent one.", "The values leave out spin–orbit coupling.", "The remaining notes are on the crystal's structure and ground state.", "A real form can lie above another if it is made at high pressure or temperature. DFT can also misrank two forms, as r²SCAN puts rutile above anatase, and hcp Co above bcc.", "r²SCAN binds monovalent Cu in halides too weakly against divalent Cu and the metal, by 0.3 to 0.5 eV for each Cu atom in our tests against measurement. So it makes the real CuCl, CuBr and CuI unstable, and halides with less Cu too stable.", "r²SCAN+rVV10 puts Cu's and Ag's filled d levels too high, so such a compound's gap is typically 1 to 2 eV too narrow, and can close.", "With spin–orbit coupling a gap in r²SCAN+rVV10 is usually too narrow, so it needn't be nearer the real one than the gap without."], "caution": "The crystal's structure or ground state is in some doubt; see the notes after the results.", "structure": {"cell": {"a": 11.054, "b": 13.493, "c": 5.314}, "sites": [["Rb", "4c", 0, 0.1927, 0.25], ["Cu", "8e", 0.3377, 0, 0], ["I", "4c", 0, 0.612, 0.25], ["I", "8g", 0.2117, 0.8716, 0.25]], "relaxed_in": "r²SCAN+rVV10", "starting_structure": "a calculated one from the Materials Project"}, "values": {"conductivity_W_per_m_K": null}, "ground_state": {"method": "r²SCAN+rVV10", "program": "our DFT code", "energy_above_hull_meV_per_atom": 11, "magnetic_order": "none"}, "notes_on_the_results": {"notes": ["No conductivity was calculated, since the Boltzmann equation needs every phonon to be real.", "There are imaginary modes at 1 of the 6 wavevectors that were calculated. The lowest calculated mode is 13i cm⁻¹ at the zone-boundary point q = (1, 0, 0) ≡ (0, 1, 0). It has 90% of its kinetic energy on I. I moves furthest. So the crystal would probably distort at 0 K, unless zero-point motion prevents it. Heat can make such a structure stable, which harmonic phonons can't show.", "The remaining notes are on the crystal's structure and ground state.", "Another structure of this formula, one from the Materials Project in space group Pnma, lies 6 meV per atom below the crystal."]}, "run_times": {"this_property": ["Our DFT code, r²SCAN+rVV10 single point (12 atoms, 64 k-points): 21 s on 4 vCPUs (AMD EPYC).", "Our DFT code, r²SCAN+rVV10 single point, 48 runs: from 12 s (12 atoms, 64 k-points) to 47 s (24 atoms, 32 k-points) on 16 vCPUs, summing to 21 min.", "Our DFT code, r²SCAN DFPT permittivity and Born charges with their ground state (12 atoms, 45 k-points, further k-points of its own for the field's response): 24 s on 16 vCPUs (AMD EPYC).", "phonopy, phonon spectrum and thermal properties from given force constants (12 atoms): 3 s on 4 vCPUs (AMD EPYC).", "phonopy, phonon density of states from given force constants (12 atoms): 3 s on 4 vCPUs (AMD EPYC).", "Together these used 5.9 vCPU-hours."]}}